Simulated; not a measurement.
{"formula": "SrP4", "space_group": "P2_1/c", "property": "band gap under pressure", "method": {"name": "r²SCAN+rVV10, from cells of slightly less and more volume with the shape and atoms relaxed, at 0 K", "program": "dft", "known_error": "In our tests of r²SCAN on nine mostly stiff crystals without moments, the gap's dE/d ln V was on average 1.0 eV from the measured one and its dE/dP 7 meV per GPa, though a soft crystal's error per GPa can be many times that."}, "caution": "The crystal's structure or ground state is in some doubt; see the notes after the results.", "structure": {"cell": {"a": 6.064, "b": 5.286, "c": 7.908, "beta": 98.25}, "sites": [["Sr", "2a", 0, 0, 0], ["P", "4e", 0.3051, 0.2032, 0.7635], ["P", "4e", 0.4076, 0.5907, 0.102]], "relaxed_in": "r²SCAN+rVV10", "starting_structure": "a calculated one from the Alexandria database"}, "values": {"gap_slope_with_pressure_meV_per_GPa": -61.6, "gap_slope_with_log_volume_eV": 2.9, "least_direct_gap_slope_with_log_volume_eV": 1.92, "hydrostatic_bulk_modulus_GPa": 47.2}, "ground_state": {"method": "r²SCAN+rVV10", "program": "dft", "energy_above_hull_meV_per_atom": 81, "band_gap_eV": 0.34, "magnetic_order": "none"}, "notes_on_the_results": {"notes": ["With 1% less and more volume (steps of 0.01 in ln V), and the shape and atoms relaxed, the pressure changes by +0.48 and −0.47 GPa, which is a bulk modulus of 47.2 GPa. Each 1% of volume changes a by 0.21%, b by 0.47% and c by 0.26%, and the angles too.", "The r²SCAN+rVV10 gap changes by −29 meV when squeezed and by +29 meV when stretched, so dE/d ln V is 2.90 eV and dE/dP is −61.6 meV per GPa.", "The least direct gap changes by −19 meV when squeezed and by +19 meV when stretched, so its dE/d ln V is 1.92 eV and its dE/dP is −40.7 meV per GPa.", "The remaining notes are on the crystal's structure and ground state.", "In r²SCAN+rVV10, a gap as narrow as this crystal's is often half the real one, or less."]}, "run_times": {"this_property": ["r²SCAN+rVV10 relaxation in a fixed cell, 9 runs (10 atoms, 150 k-points): from 5 s (1 step) to 15 s (5 steps) on 16 vCPUs (AMD EPYC), summing to 93 s.", "r²SCAN+rVV10 single point with band energies, 3 runs (10 atoms, bands at 60 k-points): from 7 s to 8 s (both of those: 90 k-points) on 16 vCPUs (AMD EPYC), summing to 22 s.", "Together these used 31 vCPU-minutes."]}}